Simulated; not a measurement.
{"material": "amorphous As₃₆Se₆₄", "family": "selector and phase-change alloys", "design": {"base": "Se", "second": "As", "second_percent": 36, "third": null, "third_percent": 0, "fourth": null, "fourth_percent": 0}, "nominal_atomic_percent": {"As": 36.0, "Se": 64.0}, "method": "One cell of this glass, which learned potentials quenched from the melt and DFT then relaxed. One cell's values scatter about the glass's. The melts were cooled under a load, which was chosen to bring six trial glasses near their measured densities. So fast a quench leaves more disorder than a real glass has, and the composition may really crystallise or unmix. VASP then calculated the cells in r²SCAN+rVV10 at one k-point, without spin. A learned potential proposes how the ions follow a strain or a field, and directions in which it slides are pinned. That can leave one cell's modulus a fifth too high. The moduli are Voigt's averages, an upper bound. Neighbours are counted within 0.4 Å of the sum of their covalent radii but not across four-membered rings, and their means are over the atoms. The mean bond length averages each kind of bond's median. The formation energy is from the elements' crystals and molecules, with no correction. The electrons' responses are plain r²SCAN's. The spectrum is of independent electrons on a finer mesh, with the empty bands raised by HSE06's shift. Tauc's line is fitted where α is 100,000 to 400,000 per cm. The index is at 1550 nm, from that spectrum alone. The index leaves out the defects' absorption, below the Tauc gap or under 0.25 eV in r²SCAN. A nearly gapless cell's index can be a fifth from the others'.", "check_against_measurements": {"summary": "Against measurements on chalcogenide films and glasses, this method's mean error, and its root-mean-square error in a change, were: density 3% low and 4% (32 cases, and 1 with no value); Young's modulus 14% low and 20% (32 cases); index 7% high and 11% (18 cases); dielectric constant κ 4% high and 24% (8 cases, and 2 with no value); Tauc gap 22% low and 29% (27 cases). Over amorphous materials of all sorts, they were 1% high and 2% for 50 bond lengths, and 1% high and 13% for 53 coordination numbers. Between like materials the Tauc gap did no better than predicting no change. There were too few cases to judge dielectric constant κ. No formation energy or thermal conductivity was compared.", "properties": {"density": {"bar": "met", "least_change_taken_as_resolved": "10%"}, "Young's modulus": {"bar": "missed, with an error in a change of 20%, against a bar of 13% and 44% for predicting no change", "least_change_taken_as_resolved": "22%"}, "refractive index": {"bar": "missed, with an error in a change of 11%, against a bar of 3.5% and 22% for predicting no change", "least_change_taken_as_resolved": "13%"}, "mean bond length": {"bar": "missed, with an error in a change of 2.7% among films, against a bar of 2% and 22% for predicting no change", "least_change_taken_as_resolved": "4%"}, "mean coordination number": {"bar": "missed, with an error in a change of 13% (15% among films), against a bar of 10% and 69% for predicting no change", "least_change_taken_as_resolved": "17%"}}, "failed": {"Tauc gap, between like materials": "an error in a change of 29%, against a bar of 9% and 24% for predicting no change"}}, "atoms_in_the_cell": {"As": 36, "Se": 64}, "density_g_per_cm3": 4.376, "youngs_modulus_gpa": 14.448, "mean_coordination": 2.36, "mean_bond_length_angstrom": 2.423, "formation_energy_ev_per_atom": -0.03, "static_dielectric_constant": 9.637, "refractive_index": 2.763, "tauc_gap_ev": 1.599, "bulk_modulus_gpa": 12.98, "shear_modulus_gpa": 5.496, "electronic_dielectric_constant": 7.376, "hse06_gap_between_levels_at_gamma_ev": 1.84, "failures": [], "structure_from_the_learned_potential": {"cubic_cell_side_angstrom": 14.308, "positions_angstrom": {"As": [[1.882, 5.841, 12.477], [1.491, 10.187, 8.995], [0.54, 2.533, 4.543], [11.007, 4.147, 6.736], [8.002, 8.757, 14.173], [10.01, 2.325, 3.794], [12.896, 6.509, 12.392], [6.137, 14.104, 9.844], [12.698, 1.451, 11.446], [6.567, 4.301, 1.603], [9.736, 5.115, 9.985], [4.791, 9.296, 1.335], [9.084, 10.29, 6.351], [0.845, 13.35, 7.204], [10.859, 9.081, 3.521], [8.449, 5.209, 13.31], [10.256, 9.244, 9.508], [1.74, 0.788, 11.271], [6.878, 0.645, 6.432], [5.276, 8.167, 11.967], [12.868, 11.281, 5.507], [11.306, 9.742, 13.275], [6.695, 8.083, 5.582], [4.919, 3.089, 11.403], [4.803, 10.706, 9.806], [3.251, 12.868, 1.329], [7.579, 13.697, 14.119], [2.276, 11.998, 5.659], [0.745, 6.571, 8.76], [9.409, 13.567, 11.13], [13.558, 8.148, 1.194], [14.056, 5.648, 5.816], [3.775, 9.227, 3.627], [2.077, 10.954, 13.148], [8.928, 5.727, 4.269], [6.355, 5.961, 9.294]], "Se": [[12.669, 6.81, 9.142], [0.663, 10.738, 4.446], [7.362, 7.413, 10.983], [14.142, 3.272, 1.327], [8.586, 3.456, 0.653], [9.357, 0.679, 13.104], [1.378, 4.775, 4.29], [11.665, 13.831, 10.351], [0.032, 1.568, 9.703], [4.703, 1.708, 9.427], [4.297, 2.581, 5.215], [1.528, 11.194, 1.219], [5.682, 13.238, 7.647], [11.026, 3.352, 9.055], [11.912, 1.015, 3.037], [10.558, 1.886, 6.107], [4.013, 8.397, 9.912], [6.934, 8.464, 1.995], [9.583, 7.001, 0.211], [2.731, 2.737, 12.4], [4.17, 6.854, 4.002], [13.285, 13.663, 5.744], [5.338, 11.639, 1.526], [14.248, 4.574, 11.859], [1.304, 1.781, 2.386], [12.541, 11.781, 13.652], [8.627, 13.61, 5.385], [8.768, 5.115, 6.611], [3.056, 10.251, 7.142], [1.68, 7.711, 1.431], [8.613, 14.054, 1.916], [2.704, 11.872, 10.258], [14.234, 11.473, 12.067], [9.628, 10.45, 0.569], [5.492, 0.67, 4.485], [14.009, 11.58, 8.358], [12.97, 7.889, 3.523], [8.338, 0.734, 9.501], [11.514, 11.416, 3.493], [4.278, 5.142, 10.188], [0.074, 0.62, 12.987], [7.454, 9.035, 7.65], [0.351, 4.403, 7.836], [2.276, 1.674, 6.009], [10.399, 4.353, 12.185], [5.176, 2.27, 1.51], [7.468, 12.678, 3.559], [5.637, 10.538, 12.099], [12.268, 1.86, 0.902], [5.575, 10.128, 4.942], [9.618, 10.244, 11.593], [3.194, 13.112, 13.242], [12.757, 6.037, 0.49], [7.148, 4.092, 3.937], [10.666, 8.507, 5.876], [10.964, 4.539, 3.616], [2.125, 5.583, 0.647], [10.148, 11.309, 8.243], [12.61, 9.027, 9.992], [5.689, 1.009, 13.942], [0.954, 7.606, 6.576], [0.607, 7.895, 12.337], [4.76, 6.852, 6.27], [7.621, 3.966, 9.719]]}}, "structure_relaxed_by_dft": {"cubic_cell_side_angstrom": 14.328, "positions_angstrom": {"As": [[1.721, 5.726, 12.414], [1.375, 10.245, 9.24], [0.682, 2.37, 4.294], [11.051, 4.164, 6.773], [7.99, 8.923, 14.183], [9.931, 2.3, 3.911], [12.774, 6.464, 12.421], [6.095, 14.178, 9.911], [12.586, 1.357, 11.616], [6.493, 4.398, 1.791], [9.694, 5.109, 10.099], [4.799, 9.745, 1.373], [9.179, 10.108, 6.267], [0.839, 13.381, 7.482], [11.193, 9.121, 3.516], [8.283, 5.161, 13.397], [10.305, 9.208, 9.503], [1.652, 0.777, 11.293], [7.002, 0.468, 6.517], [5.538, 8.581, 11.935], [13.183, 11.43, 5.406], [11.399, 9.701, 13.24], [6.659, 7.964, 5.528], [4.866, 3.086, 11.361], [4.763, 10.592, 9.36], [2.884, 13.035, 1.286], [7.323, 13.768, 14.276], [2.467, 12.078, 5.963], [0.846, 6.768, 8.506], [9.216, 13.607, 11.276], [13.795, 8.259, 1.079], [14.255, 5.328, 5.659], [3.786, 9.302, 3.644], [2.118, 10.894, 13.063], [9.013, 5.805, 4.317], [6.305, 5.979, 9.32]], "Se": [[12.798, 6.797, 9.079], [1.003, 11.357, 4.249], [7.43, 7.342, 11.01], [13.891, 3.174, 1.268], [8.478, 3.502, 0.836], [8.987, 0.809, 13.144], [1.685, 4.562, 4.221], [11.51, 13.775, 10.56], [14.163, 1.53, 9.818], [4.658, 1.721, 9.374], [4.412, 2.386, 5.3], [1.46, 11.088, 1.06], [5.64, 13.191, 7.757], [11.131, 3.473, 9.147], [11.805, 0.948, 3.166], [10.375, 1.913, 6.277], [3.982, 8.379, 10.055], [6.99, 9.066, 2.034], [9.387, 6.998, 0.231], [2.665, 2.748, 12.401], [4.164, 6.887, 3.931], [13.36, 13.79, 5.955], [4.948, 12.071, 2.088], [14.06, 4.47, 11.937], [1.215, 1.693, 2.038], [12.644, 11.747, 13.639], [8.77, 13.471, 5.464], [8.907, 5.314, 6.708], [2.654, 9.977, 7.204], [1.896, 7.673, 1.232], [8.717, 13.986, 1.858], [2.861, 11.979, 10.101], [14.273, 11.435, 12.009], [9.753, 10.453, 0.525], [5.779, 0.648, 4.477], [13.921, 11.599, 8.504], [13.377, 8.091, 3.468], [8.321, 0.703, 9.505], [11.688, 11.522, 3.524], [4.235, 5.16, 10.264], [0.061, 0.495, 13.056], [7.593, 8.821, 7.585], [0.659, 4.48, 7.847], [2.359, 1.282, 5.674], [10.242, 4.242, 12.316], [5.034, 2.365, 1.786], [7.789, 12.534, 3.555], [6.121, 10.847, 11.425], [12.05, 1.702, 0.964], [5.56, 10.084, 5.073], [9.755, 10.305, 11.563], [3.237, 13.044, 13.209], [12.768, 6.21, 0.557], [7.136, 4.258, 4.131], [10.975, 8.501, 5.845], [10.973, 4.486, 3.687], [2.01, 5.469, 0.559], [10.097, 11.229, 8.171], [12.64, 8.974, 10.021], [5.477, 1.137, 14.215], [0.879, 7.504, 6.196], [0.462, 7.814, 12.31], [4.703, 6.772, 6.213], [7.584, 3.968, 9.703]]}}, "run_times": ["melt and quench on a learned NEP in LAMMPS, and an anneal on PET-MAD-S 1.6, 6 runs (100 atoms): 827 to 885 s each on 4 vCPUs (AMD EPYC, Intel Xeon).", "r²SCAN+rVV10 relaxation in VASP, 6 runs (100 atoms): 486 to 1,568 s each on 16 vCPUs (AMD EPYC).", "r²SCAN response to a field in VASP, 4 runs (100 atoms): 965 to 2,061 s each on 16 vCPUs (AMD EPYC).", "r²SCAN+rVV10 force constants in VASP, 4 runs (100 atoms): 371 to 847 s each on 16 vCPUs (AMD EPYC, Intel Xeon).", "r²SCAN+rVV10 elastic constants in VASP, 6 runs (100 atoms): 605 to 753 s each on 16 vCPUs (AMD EPYC, Intel Xeon).", "HSE06 levels in VASP, 4 runs (100 atoms): 133 to 297 s each on 16 vCPUs (AMD EPYC).", "r²SCAN optical spectrum in VASP, 4 runs (100 atoms): 310 to 749 s each on 16 vCPUs (AMD EPYC, Intel Xeon)."]}